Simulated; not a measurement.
{"formula": "BaFeSi4O10", "space_group": "P4/ncc", "property": "relaxed structure and ground state", "method": {"name": "LAK", "program": "VASP 6.6.1", "in_general": "The crystal is relaxed with density functional theory in VASP, a plane-wave PAW code, using LAK, a meta-GGA functional, with spin. DFT starts from a learned potential's guess (PET-MAD or PET-OMat) where that lies near the starting structure, and from the starting structure too where the guess goes far. A few collinear magnetic orders are tried wherever a moment survives, and the relaxation keeps the starting symmetry unless such an order lowers it. All this is at 0 K, for perfectly ordered crystals, without zero-point energy, spin–orbit coupling, a Hubbard U or long-range dispersion forces. VASP gives the energies, forces and stresses, and our own optimiser moves the atoms and the cell, with the stress corrected for the finite cutoff."}, "structure": {"origin_choice": 2, "cell": {"a": 7.547, "c": 16.261}, "sites": [["Ba", "4b", 0.75, 0.25, 0], ["Fe", "4c", 0.25, 0.25, 0.0921], ["Si", "16g", 0.0189, 0.0652, 0.3449], ["O", "8f", 0.5275, 0.4725, 0.25], ["O", "16g", 0.003, 0.2221, 0.8624], ["O", "16g", 0.0263, 0.1108, 0.0911]], "relaxed_in": "LAK", "starting_structure": "a measured one from the Crystallography Open Database", "before_relaxation": {"space_group": "P4/ncc", "origin_choice": 2, "cell": {"a": 7.516, "c": 16.077}, "sites": [["Ba", "4b", 0.75, 0.25, 0], ["Fe", "4c", 0.25, 0.25, 0.092], ["Si", "16g", 0.0191, 0.0646, 0.3452], ["O", "8f", 0.5258, 0.4742, 0.25], ["O", "16g", 0.0025, 0.2223, 0.8623], ["O", "16g", 0.0254, 0.1085, 0.09]]}}, "values": {"volume_Å3_per_atom": 14.47, "density_g_per_cm3": 3.34, "formation_energy_eV_per_atom": -2.91, "band_gap_eV": 2.28, "least_direct_gap_eV": 2.28, "magnetic_order": "antiferromagnetic", "net_spin_moment_μB_per_formula_unit": 0.0, "largest_atomic_spin_moment_μB": 3.5}, "measured": ["Measured at an unlisted temperature: a = 7.516 Å and c = 16.077 Å (Hazen and Burnham, American Mineralogist 59, 1166, 1974; COD 9000418). The relaxed volume is 2.0% larger. In the measured cell, the relaxed fractional coordinates put every atom within 0.03 Å of its measured place."], "notes_on_the_results": {"notes": ["Relaxed BaFeSi₄O₁₀: space group P4/ncc, 64 atoms in the primitive cell, 14.47 Å³ per atom, 3.34 g/cm³", "Neighbours: Ba has 8 O (4 at 2.76 and 4 at 2.95 Å) [4 more O at 3.53 Å]. Fe has 4 O at 1.99 Å [FeO₄ square]. Si has 4 O (1 at 1.59, 1 at 1.61 and 2 at 1.63 Å) [SiO₄ tetrahedron, angles 106 to 115°]. O1 has 2 Si at 1.61 Å (177° apart). O2 has 2 Si at 1.63 Å (151° apart) and 1 Ba at 2.95 Å. O3 has 1 Si at 1.59 Å, 1 Fe at 1.99 Å (Si–O–Fe 134°) and 1 Ba at 2.76 Å. The shortest Si–Si distance is 3.16 Å, Fe–Si 3.29 Å and Ba–Si 3.52 Å.", "Formation energy: −2.910 eV per atom, from bcc Ba (space group Im-3m), ferromagnetic bcc Fe (space group Im-3m), Si (space group Fd-3m) and O₂ molecules.", "Magnetism: undecided, since the lowest states are too close to rank with confidence. One has a net moment of 4.0 μB per formula unit, and the results here are for another, which is antiferromagnetic, with no net moment. Spins are parallel out to 6.12 Å, and opposed in all of the Fe–Fe pairs at 7.41 Å and in none at 7.55 Å. The spins form (001) layers 3.0 to 5.1 Å apart, two up and two down. The moments within atomic spheres, whose radii are about 0.4 of each atom's shortest bond and so grow with it, are Fe ±3.50, O3 ±0.06 μB. With these spins parallel, the net moment is 4.00 μB per formula unit, which counts the spin outside the spheres too. A doubled cell would be over our limit of 80 atoms, so spins that are one cell apart were parallel in every start.", "This is the lowest state found from five collinear starts. On the structure relaxed from parallel spins, rougher runs with fewer k-points give the states these energies in meV per Fe, by the share of Fe–Fe pairs that are opposed: this order (none at 6.12 Å and all at 7.41 Å), −0.4; all at 6.12 Å and all at 7.41 Å, −0.1; parallel, 0; all at 6.12 Å and none at 7.41 Å, +0.2. With the full k-points, and relaxed only where that promised a gain, this state lies 0.3 meV per Fe below parallel spins. Relaxing this order promised next to no gain, so its structure is the one to which the parallel start relaxed. The list leaves out the state without moments, which lies at +3250.", "Band gap (LAK): 2.28 eV, direct, at a point near k = (0.38, 0.24, 0.24). The valence bands are as high at M, to within 0.01 eV. The conduction bands are as low at X, to within 0.01 eV. Here k is in the reciprocal axes of the conventional cell."]}, "run_times": {"this_calculation": ["The learned potential PET-OMat, first guess at the structure, which DFT may not use (64 atoms): 10 s on 4 vCPUs (AMD EPYC).", "VASP, LAK single point, 7 runs (64 atoms, spin-polarised): from 12 min (8 k-points, light settings) to 60 min (32 k-points) on 16 vCPUs, summing to 3.0 h.", "VASP, LAK single point (64 atoms, 8 k-points, light settings): 25 min on 4 vCPUs (Intel Xeon).", "The learned potential PET-OMat, finite-difference Hessian to precondition DFT's relaxation (64 atoms): 17 s on 4 vCPUs (AMD EPYC).", "VASP, LAK relaxation (64 atoms, 8 k-points, spin-polarised, 4 steps): 60 min on 16 vCPUs (Intel Xeon).", "VASP, LAK single point with band energies (64 atoms, 32 k-points, bands at 56 k-points, spin-polarised): 2.1 h on 32 vCPUs (AMD EPYC).", "Together these used 132 vCPU-hours."]}}